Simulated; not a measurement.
{"formula": "Sr2Pd4GaSb3", "space_group": "P-4m2", "property": "Bader charges", "method": {"name": "r²SCAN, with Bader's analysis of the density", "program": "our DFT code", "known_error": "In our tests on over 100 crystals, our DFT code's and VASP's mean charges of an element differed by 0.01 e in the median, and by about 0.3 e at most, in perchlorates, where our DFT code's match a calculation with all the electrons."}, "notes": ["Sites are numbered by element in the order of the structure's list, and are given only where an element's atoms differ by 0.05 e or more.", "A Bader charge is not an oxidation state: in a salt it's usually smaller, and in an alloy it also counts how the atoms share the space.", "Our own script averages the atoms' charges, and gives any maximum of the density on a bond between two like atoms of a non-metal or metalloid to those atoms.", "Electrons between the atoms, as in an electride, count as an atom's unless the density has a maximum there.", "The values leave out spin–orbit coupling."], "structure": {"cell": {"a": 4.577, "c": 10.717}, "sites": [["Sr", "2g", 0, 0.5, 0.2486], ["Pd", "1a", 0, 0, 0], ["Pd", "1b", 0.5, 0.5, 0], ["Pd", "2g", 0, 0.5, 0.6218], ["Ga", "1c", 0.5, 0.5, 0.5], ["Sb", "1d", 0, 0, 0.5], ["Sb", "2g", 0, 0.5, 0.8693]], "relaxed_in": "r²SCAN", "starting_structure": "a calculated one from the Alexandria database"}, "values": {"mean_charges_e": {"Sr": 1.43, "Pd": -0.71, "Ga": 0.23, "Sb": -0.08}, "charges_of_unlike_sites_e": {"Pd1": -0.55, "Pd2": -0.55, "Pd3": -0.86, "Sb1": -0.02, "Sb2": -0.12}, "mean_basin_volumes_Å3": {"Sr": 19.2, "Pd": 22.5, "Ga": 18.6, "Sb": 25.8}}, "ground_state": {"method": "r²SCAN", "program": "our DFT code", "energy_above_hull_meV_per_atom": 24, "magnetic_order": "none"}, "run_times": {"this_property": ["Our DFT code, r²SCAN single point with Bader charges (10 atoms, 384 k-points): 42 s on 4 vCPUs (AMD EPYC)."]}}